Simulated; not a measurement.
{"property": "migration barrier of a dopant or an impurity", "host": "HfO2", "host_structure": "polar orthorhombic", "guest": "Co", "defect": "interstitial Co", "charge": 3, "unpaired_electrons": 0, "choice_of_charge": "A rough first look in r²SCAN tried the charges +3, +2, +1 and 0. This one was taken as the lowest of those over part of the gap. It needn't be the stable one at a given Fermi level.", "definition": "The highest point of the lowest path that was found on which the guest can travel without end in at least one direction, counted from the defect's lowest form (a form is a relaxed local minimum), at a fixed charge and spin. As for diffusion in equilibrium, the path needn't pass through that form, though a guest that starts there has to get out of it first. The guest may take a host atom's site while that atom stays beside it (within 3.3 Å for the lowest form, unless the path has a lower one, and about 4.7 Å on the way, or 0.3 Å more in the larger cell). It leaves out the energy to form the defect, and any trapping at others.", "method": "Plane-wave PAW DFT in our DFT code, on the host's r²SCAN lattice, with the supercell fixed and all atoms free. Forms were relaxed from many starts and joined by climbing-image elastic bands, in r²SCAN at 420 eV, in 96 sites with one mean-value k-point. The search then went on from its low forms and hops in 288 sites with the Γ point. In all it took 348 relaxations and 291 bands in r²SCAN. r²SCAN's barrier is from single points on the deciding structures, at 520 eV with one mean-value k-point. HSE06's adds to each of those the change from r²SCAN to HSE06 in the 96-site cell, where both relaxed the forms and the bands. HSE06 had no search of its own. The barrier has no spin polarisation. Single points at 420 eV, with the searches' k-points, then tested the lowest form and the highest saddle against r²SCAN's triplet and, if that lay under 2.5 eV above, against a start with opposite spins. Warnings about magnetism can come from those. A charged cell has a uniform background, and no correction, which would nearly cancel in a barrier. There is no zero-point, thermal, spin–orbit or added dispersion term.", "known_errors": "Against measured barriers of interstitials, r²SCAN missed 13 in covalent semiconductors, mostly silicon, by 0.11 eV on average (at worst 0.75 too low); 5 of H, Li and He in TiO₂, SnO₂ and In₂O₃ by 0.42 eV on average (at worst 1.15 too low); and 10 loosely measured ones, most in nitrides, by 0.43 eV on average (at worst 1.15 too low). HSE06 did about as well. None was of a halogen or in HfO₂, ZrO₂ or Al₂O₃, and a measured barrier can include trapping or be along a harder direction. The search can miss a lower form or path. A second one, with other random starts and twice the effort, moved 3 of 97 barriers by over 0.1 eV. VASP, on the same structures, came within 0.02 eV of 18 r²SCAN barriers of closed-shell defects in hosts with a gap, on average, and 0.11 at worst.", "doubts": ["Some of these results are doubtful; see the notes after them."], "migration_barrier_eV": {"r2SCAN": 3.52, "HSE06": 3.8}, "r2SCAN_barrier_is_for_travel": "along [0 0 1]", "directions": {"about": "These are r²SCAN's as relaxed, and those by extent count from form A. Directions and planes are in the conventional cell, and stand for their equivalents, which together may span more dimensions than one path does. All but the lowest had a lighter search, and so are upper bounds.", "r2SCAN_barriers_by_extent_of_travel_eV": {"along [0 0 1]": 3.53, "within the (0 1 0) plane": 4.05, "in all three dimensions": 4.51}}, "path": {"about": "Structures and energies here are r²SCAN's as relaxed, before the final single points, and energies count from form A. A letter stands for all of a form's copies by symmetry, and a hop may be taken either way. Up to five of the lowest forms are listed, with those on the path. Other atoms than those named may lie well off their sites.", "forms": {"A": {"r2SCAN_energy_eV": 0.0, "is": "Co between the sites. Nearest to the guest are 6 O at 1.84 to 1.94 Å."}, "B": {"r2SCAN_energy_eV": 1.95, "is": "Co between the sites. Nearest to the guest are 5 O at 1.80 to 1.93 Å."}, "C": {"r2SCAN_energy_eV": 2.01, "is": "Co between the sites. Nearest to the guest are 6 O at 1.81 to 1.98 Å."}, "D": {"r2SCAN_energy_eV": 2.24, "is": "Co between the sites. Nearest to the guest are 6 O at 1.84 to 2.05 Å."}, "E": {"r2SCAN_energy_eV": 2.25, "is": "Co 0.9 Å from a site of Hf, with a displaced Hf atom 2.5 Å from it. Nearest to the guest are 5 O at 1.79 to 1.95 Å."}, "F": {"r2SCAN_energy_eV": 2.93, "is": "Co between the sites. Nearest to the guest are 6 O at 1.80 to 2.01 Å."}, "G": {"r2SCAN_energy_eV": 2.99, "is": "Co between the sites. Nearest to the guest are 5 O at 1.80 to 1.98 Å."}}, "hops": [{"hop": 1, "between": ["G", "A"], "largest_moves": "Co by 1.8 Å", "r2SCAN_energies_along_it_eV": [2.99, 3.21, 3.53, 3.23, 2.55, 1.58, 0.82, 0.33, 0.0], "is_the_highest": true}, {"hop": 2, "between": ["G", "F"], "largest_moves": "O by 0.8 Å, O by 0.7 Å and Co by 0.5 Å", "r2SCAN_energies_along_it_eV": [2.99, 3.1, 3.26, 3.05, 2.93]}, {"hop": 3, "between": ["A", "F"], "largest_moves": "Co by 1.0 Å, O by 0.9 Å, O by 0.8 Å, O by 0.8 Å and O by 0.8 Å", "r2SCAN_energies_along_it_eV": [0.0, 0.56, 2.16, 2.6, 3.14, 2.93]}], "a_sequence_of_hops_that_repeats": [1, 2, 3], "at_the_highest_saddle": "Nearest to the guest are 4 O at 1.78 to 1.82 Å."}, "other_spins_with_energies_over_this_lowest_form": [{"unpaired_electrons": 4, "lowest_form_eV": {"r2SCAN": 1.11, "HSE06": 0.86}, "top_of_its_path_eV": {"r2SCAN": 2.86, "HSE06": 2.84}}, {"unpaired_electrons": 2, "lowest_form_eV": {"r2SCAN_in_the_smaller_cell": 0.67}, "top_of_its_path_eV": {"r2SCAN_in_the_smaller_cell": 3.11}}], "r2SCAN_as_relaxed_by_sites_in_the_supercell_eV": {"96": 3.51, "288": 3.53, "96, for the larger cell's form and saddle": 3.51}, "structures": {"about": "The cells are the host's r²SCAN ones. The atoms are those within 4.5 Å of the guest, in Å from it, as r²SCAN relaxed them. The saddle needn't lie beside the lowest form.", "space_group": "Pca2_1 (29)", "conventional_cell_ang": [[5.246, 0.0, 0.0], [0.0, 5.03, 0.0], [0.0, 0.0, 5.059]], "supercell_ang": [[10.493, 0.0, 10.118], [10.493, 0.0, -10.118], [0.0, 15.091, -10.118]], "lowest_form": ["Co 0.00 0.00 0.00", "O 1.30 0.86 -0.98", "O -1.08 -1.19 0.99", "O -0.46 -1.17 -1.41", "O -0.02 1.33 1.39", "O 1.33 -1.14 0.82", "O -1.22 1.28 -0.81", "Hf -2.52 -0.25 -0.19", "Hf 0.49 2.65 -0.26", "Hf 0.79 -0.11 2.59", "Hf 0.44 -2.75 -0.22", "Hf 0.83 -0.26 -2.86", "O 2.09 -1.57 -1.49", "Hf 3.10 -0.22 -0.18", "O 2.57 0.77 1.68", "O -2.82 0.80 1.59", "O -0.10 1.44 -3.47", "O -0.59 -1.28 3.57", "Hf -1.89 2.46 2.29", "O -0.12 -3.55 1.58", "O -1.32 -3.57 -0.95", "O -3.28 -1.65 -1.50", "Hf -1.90 -2.60 2.32", "O -0.79 3.77 1.03", "O 1.83 3.45 1.05", "O -3.59 -1.58 1.07", "O -0.64 3.79 -1.52", "Hf -1.85 2.44 -2.81", "O -4.04 0.79 -1.00", "O -0.78 -1.23 -3.98", "Hf -1.85 -2.63 -2.77", "O 2.03 3.45 -1.50", "O 3.90 1.46 -0.94", "O -1.18 1.33 3.94", "O 2.07 -1.56 3.47", "O 2.54 0.75 -3.48", "O -2.71 0.73 -3.44"], "highest_saddle": ["Co 0.00 0.00 0.00", "O 0.23 -1.75 -0.14", "O -0.88 1.32 0.83", "O 1.60 0.31 0.79", "O 0.52 1.06 -1.38", "Hf 1.67 -0.81 -1.51", "Hf -1.93 -0.55 1.59", "O -1.95 0.34 -1.69", "Hf 1.03 2.27 1.38", "Hf -1.33 2.23 -1.21", "O -0.27 -1.52 2.46", "O -0.09 -1.55 -2.56", "O -2.60 -1.94 0.12", "O 2.74 -1.86 -0.07", "O 0.48 1.17 3.19", "Hf -1.23 -2.96 -1.24", "Hf 1.07 -3.00 1.35", "O -3.43 0.44 0.65", "O -0.06 3.53 0.04", "O 3.19 0.39 -1.98", "O 2.59 3.05 0.07", "O -2.21 0.44 3.31", "Hf 3.72 -0.63 1.34", "O 2.43 -1.94 2.53", "O -0.71 -3.91 0.58", "Hf 1.37 -0.54 3.80", "Hf -3.86 -0.59 -1.19", "Hf -1.54 -0.60 -3.76", "O -2.69 3.11 0.05", "O -2.77 -1.93 -2.47", "O -0.16 3.37 -2.51", "O 2.59 -2.15 -2.64", "O -0.19 3.54 2.58", "O 3.12 0.43 3.09", "O -2.96 -1.92 2.67", "O 0.51 -3.93 -2.01"]}, "notes_on_the_results": {"doubts": ["At the highest saddle the closed shell isn't the lowest electronic state. With opposite spins free to part, and no net moment, a single point is lower in r²SCAN by 0.16 eV; in HSE06, on r²SCAN's structure in the smaller cell, by 0.14 eV; in HSE06, at its own highest saddle in the smaller cell, by 0.15 eV. In r²SCAN a state with two unpaired electrons is 0.14 eV lower than the closed shell. The barrier as calculated is the closed shell's, and so may be too high, though another hop, which wasn't tested, could limit its fall.", "If the spin changes on the way, to 4 unpaired electrons, the barrier in r²SCAN could be as low as 2.86 eV. The crossing between the spins wasn't calculated.", "If the spin changes on the way, to 4 unpaired electrons, the barrier in HSE06 could be as low as 2.84 eV. The crossing between the spins wasn't calculated.", "If the spin changes on the way, to 2 unpaired electrons, the barrier in r²SCAN in the smaller cell could be as low as 3.11 eV. The crossing between the spins wasn't calculated."]}, "warnings_in_any_run_including_those_set_aside": {"cutoff_below_recommended": "The cutoff of 420 eV is below the recommended 500 eV.", "changed_orbitals": "An atom's p, d or f electrons moved to other orbitals or atoms between two SCF runs.", "neb_electronic_states": "The barrier may be based on energies from two different electronic states.", "neb_end_point": "The first end point is at least 1.909 eV higher than another geometry on the same side of the energy maximum, so the barrier from this end point is underestimated.", "changed_spin": "The magnetic moment of an atom or the cell changed by 0.2 Bohr magnetons between two SCF runs.", "lost_moment": "An atom or the cell lost its initial magnetic moment."}, "run_times": ["a first look at one charge, with several r²SCAN relaxations side by side, in our DFT code (97 atoms): 1,503 s on 16 vCPUs (AMD EPYC).", "a stretch of the search, which is many r²SCAN relaxations and elastic bands, in our DFT code, 23 runs (97 to 289 atoms): 899 to 7,645 s each on 16 vCPUs (AMD EPYC).", "r²SCAN single point, in our DFT code, 12 runs (97 atoms): 19 to 54 s each on 16 vCPUs (AMD EPYC).", "r²SCAN single point, at the higher cutoff and on the finer mesh, in our DFT code, 5 runs (289 atoms): 230 to 595 s each on 16 vCPUs (AMD EPYC).", "relaxations in r²SCAN and then in HSE06, in our DFT code, 2 runs (97 atoms): 121 to 492 s each on 16 vCPUs (AMD EPYC).", "elastic bands in r²SCAN and then in HSE06, with their ends' relaxations, in our DFT code, 3 runs (97 atoms): 1,456 to 2,441 s each on 16 vCPUs (AMD EPYC).", "HSE06 single point, in our DFT code, 2 runs (97 atoms): 188 to 210 s each on 16 vCPUs (AMD EPYC).", "r²SCAN single points that test a closed shell against spin-polarised states, in our DFT code (289 atoms): 687 s on 16 vCPUs (AMD EPYC).", "r²SCAN and HSE06 single points that test a closed shell against spin-polarised states, in our DFT code, 2 runs (97 atoms): 801 to 890 s each on 16 vCPUs (AMD EPYC).", "a stretch of the search, which is many r²SCAN relaxations and elastic bands, in our DFT code, 2 runs (289 atoms): 3,553 to 6,537 s each on 32 vCPUs (AMD EPYC).", "elastic bands in r²SCAN and then in HSE06, with their ends' relaxations, in our DFT code, 2 runs (97 atoms): 2,517 to 3,910 s each on 32 vCPUs (AMD EPYC, Intel Xeon)."]}